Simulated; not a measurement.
{"series": "the passivants of one O vacancy (at O120, a vacancy of O) in a stack of HfO₂ on Si(001), by the passivant", "what_changes": "the passivant", "about": "These values are gathered from the members' own records, and the series may have further members that aren't given here. A pair of members is compared in the methods that have both. The methods disagree on it if two put it in opposite orders, each by more than any stated margin, and it's otherwise too close to tell if one is within that margin. Signs are counted likewise. A percentage is null where the mean size is within the margin. Agreement between methods doesn't show that they're right.", "quantities": [{"quantity": "the binding energy against the free atoms or radicals, in eV, with the Fermi level at mid-gap in Si", "methods_and_checks": ["Plane-wave PAW DFT, with waves that fade out about a cutoff of 510 eV and end at 561, the one k-point (¼, ¼, ¼) and 0.01 eV of Gaussian smearing. The meta-GGA r²SCAN and the screened hybrid HSE06 each relaxed all the atoms, at a fixed lattice. The learned potential PET-MAD proposed the forms. Each defect is in its lowest held charge, and a group such as OH is whole unless a note says otherwise. A layer's band edges are calculated apart, in the same functional on a k-mesh, and lined up by the potential at its inner atoms. They are the bulk material's, and lack a thin layer's confinement, though a monolayer's are those of the lone sheet. A crystal's have r²SCAN's shift from spin–orbit coupling, which nothing else has, and a glass's lie in the tails of its bands. Against 10 measured activation energies of H₂'s reaction with dangling bonds and of the H's loss, with zero-point terms, HSE06 was 0.35 eV off on average (16% of their size). That missed our marks, but beat predicting no change between like cases. The others' mean misses were: HISS 0.36 eV (17%), r²SCAN 0.39 eV (18%). At the Si and Ge of a channel, its barriers counted from H₂ in the gas were on average 0.33 eV too low (21%), and its energies to free an H atom 0.48 eV too high (18%). Some of the measured barriers count from H₂ dissolved in the oxide, which could move that first error by 0.1 eV (6%) either way. Those are all in Si, SiGe, SiC or SiO₂, and no other material's, passivant's or step's energy was checked. r²SCAN's anharmonic X–H stretches were on average 2.6% from 12 measured ones, some of them on free surfaces. That failed our check, as it did no better between like cases than predicting no change. Against 10 measured levels of dangling bonds at Si and SiC under SiO₂, HSE06 was 0.58 eV off on average (28% of the gap). That failed our check, as it did no better between like cases than predicting no change. On Si its +1/0 levels were on average 0.31 eV too low (28%), and its 0/−1 levels 0.13 eV too high (12%). On SiC those of a C adatom over a second-layer C, which may not be the measured centre, were 2.01 eV too high (62%). Against 46 measured levels of main-group defects in bulk crystals, placed in the middle of such stacks' channels, HSE06 gave a value for 43, and was 0.13 eV off on average (7% of the gap). That missed our marks, but beat predicting no change between like cases. Against 24 measured levels of transition metals placed likewise, HSE06 was 0.18 eV off on average (13% of the gap). That passed our check. Against 9 measured levels in insulators, which are less surely assigned, HSE06 gave a value for 7, and was 0.54 eV off on average (8% of the insulator's calculated gap), mostly too low. That missed our marks, but beat predicting no change between like cases. Against 36 measured valence offsets at insulators, HSE06 was 0.73 eV off on average (36% of their size), mostly too low. That missed our marks, but beat predicting no change between like cases. HSE06's isotropic hyperfine couplings were a median of 22% from 9 measured ones. That missed our marks, but beat predicting no change between like cases. For HfO₂ on Si(001), the HSE06 barrier for holes from Si into amorphous HfO₂, as a mean over its interfaces, is 0.20 eV (8%) under the median of 6 laboratories' measurements, which span 0.6 eV. For HfO₂ on Si(001), the HSE06 barrier for electrons from the valence edge of Si into amorphous HfO₂, as a mean over its interfaces, is 0.07 eV (2%) under one laboratory's measurement. "], "members": [{"member": "F", "note": "At mid-gap HSE06 has the charge 0 when bare, and +1 with the passivant. In HSE06's charge +3 the passivated vacancy has moved or spread, by the test that the bare one has. Such a charge's energies and levels include that rearrangement. With the passivant: In HSE06 these atoms have left their sites in the clean stack, by up to 2.3 Å: in charge +3, F238 and O155; in charge 0 and −1, F238. The energies and levels of such a charge include that rearrangement.", "HSE06": 5.83, "HISS": 6.1, "r²SCAN": 5.98}, {"member": "H", "note": "At mid-gap HSE06 has the charge 0 when bare, and +1 with the passivant. In HSE06's charge +3 the passivated vacancy has moved or spread, by the test that the bare one has. Such a charge's energies and levels include that rearrangement. With the passivant: In HSE06 these atoms have left their sites in the clean stack, by up to 3.6 Å: in charge +3, O155. The energies and levels of such a charge include that rearrangement. With the passivant: In charge +2 the atoms ended in different forms in HSE06 and r²SCAN, so part of their difference is one of structure.", "HSE06": 3.03, "HISS": 3.2, "r²SCAN": 3.04}], "agreement": {"margin": 0.05, "all methods": {"on_each_member's_sign": {"agree": 2, "disagree": 0}, "on_each_pair's_order": {"agree": 1, "disagree": 0}}, "HISS against HSE06": {"on_each_member's_sign": {"agree": 2, "disagree": 0}, "on_each_pair's_order": {"agree": 1, "disagree": 0}, "mean_difference": 0.22, "mean_absolute_difference_as_percent_of_the_mean_size": 5.0, "mean_absolute_difference_in_changes_between_members_as_percent_of_their_mean_size": 3.6}, "r²SCAN against HSE06": {"on_each_member's_sign": {"agree": 2, "disagree": 0}, "on_each_pair's_order": {"agree": 1, "disagree": 0}, "mean_difference": 0.08, "mean_absolute_difference_as_percent_of_the_mean_size": 1.8, "mean_absolute_difference_in_changes_between_members_as_percent_of_their_mean_size": 5.0}}}, {"quantity": "the energy that passivation takes up, in eV, with atoms exchanged with their elements and the Fermi level at mid-gap in Si", "methods_and_checks": ["Plane-wave PAW DFT, with waves that fade out about a cutoff of 510 eV and end at 561, the one k-point (¼, ¼, ¼) and 0.01 eV of Gaussian smearing. The meta-GGA r²SCAN and the screened hybrid HSE06 each relaxed all the atoms, at a fixed lattice. The learned potential PET-MAD proposed the forms. Each defect is in its lowest held charge, and a group such as OH is whole unless a note says otherwise. A layer's band edges are calculated apart, in the same functional on a k-mesh, and lined up by the potential at its inner atoms. They are the bulk material's, and lack a thin layer's confinement, though a monolayer's are those of the lone sheet. A crystal's have r²SCAN's shift from spin–orbit coupling, which nothing else has, and a glass's lie in the tails of its bands. Against 10 measured activation energies of H₂'s reaction with dangling bonds and of the H's loss, with zero-point terms, HSE06 was 0.35 eV off on average (16% of their size). That missed our marks, but beat predicting no change between like cases. The others' mean misses were: HISS 0.36 eV (17%), r²SCAN 0.39 eV (18%). At the Si and Ge of a channel, its barriers counted from H₂ in the gas were on average 0.33 eV too low (21%), and its energies to free an H atom 0.48 eV too high (18%). Some of the measured barriers count from H₂ dissolved in the oxide, which could move that first error by 0.1 eV (6%) either way. Those are all in Si, SiGe, SiC or SiO₂, and no other material's, passivant's or step's energy was checked. r²SCAN's anharmonic X–H stretches were on average 2.6% from 12 measured ones, some of them on free surfaces. That failed our check, as it did no better between like cases than predicting no change. Against 10 measured levels of dangling bonds at Si and SiC under SiO₂, HSE06 was 0.58 eV off on average (28% of the gap). That failed our check, as it did no better between like cases than predicting no change. On Si its +1/0 levels were on average 0.31 eV too low (28%), and its 0/−1 levels 0.13 eV too high (12%). On SiC those of a C adatom over a second-layer C, which may not be the measured centre, were 2.01 eV too high (62%). Against 46 measured levels of main-group defects in bulk crystals, placed in the middle of such stacks' channels, HSE06 gave a value for 43, and was 0.13 eV off on average (7% of the gap). That missed our marks, but beat predicting no change between like cases. Against 24 measured levels of transition metals placed likewise, HSE06 was 0.18 eV off on average (13% of the gap). That passed our check. Against 9 measured levels in insulators, which are less surely assigned, HSE06 gave a value for 7, and was 0.54 eV off on average (8% of the insulator's calculated gap), mostly too low. That missed our marks, but beat predicting no change between like cases. Against 36 measured valence offsets at insulators, HSE06 was 0.73 eV off on average (36% of their size), mostly too low. That missed our marks, but beat predicting no change between like cases. HSE06's isotropic hyperfine couplings were a median of 22% from 9 measured ones. That missed our marks, but beat predicting no change between like cases. For HfO₂ on Si(001), the HSE06 barrier for holes from Si into amorphous HfO₂, as a mean over its interfaces, is 0.20 eV (8%) under the median of 6 laboratories' measurements, which span 0.6 eV. For HfO₂ on Si(001), the HSE06 barrier for electrons from the valence edge of Si into amorphous HfO₂, as a mean over its interfaces, is 0.07 eV (2%) under one laboratory's measurement. "], "members": [{"member": "F", "note": "At mid-gap HSE06 has the charge 0 when bare, and +1 with the passivant. In HSE06's charge +3 the passivated vacancy has moved or spread, by the test that the bare one has. Such a charge's energies and levels include that rearrangement. With the passivant: In HSE06 these atoms have left their sites in the clean stack, by up to 2.3 Å: in charge +3, F238 and O155; in charge 0 and −1, F238. The energies and levels of such a charge include that rearrangement.", "HSE06": -5.05, "HISS": -5.45, "r²SCAN": -5.12}, {"member": "H", "note": "At mid-gap HSE06 has the charge 0 when bare, and +1 with the passivant. In HSE06's charge +3 the passivated vacancy has moved or spread, by the test that the bare one has. Such a charge's energies and levels include that rearrangement. With the passivant: In HSE06 these atoms have left their sites in the clean stack, by up to 3.6 Å: in charge +3, O155. The energies and levels of such a charge include that rearrangement. With the passivant: In charge +2 the atoms ended in different forms in HSE06 and r²SCAN, so part of their difference is one of structure.", "HSE06": -0.76, "HISS": -0.93}]}, {"quantity": "the level +3/+2 with the passivant, in eV over the valence edge of Si", "methods_and_checks": ["Plane-wave PAW DFT, with waves that fade out about a cutoff of 510 eV and end at 561, the one k-point (¼, ¼, ¼) and 0.01 eV of Gaussian smearing. The meta-GGA r²SCAN and the screened hybrid HSE06 each relaxed all the atoms, at a fixed lattice. The learned potential PET-MAD proposed the forms. Each defect is in its lowest held charge, and a group such as OH is whole unless a note says otherwise. A layer's band edges are calculated apart, in the same functional on a k-mesh, and lined up by the potential at its inner atoms. They are the bulk material's, and lack a thin layer's confinement, though a monolayer's are those of the lone sheet. A crystal's have r²SCAN's shift from spin–orbit coupling, which nothing else has, and a glass's lie in the tails of its bands. Against 10 measured activation energies of H₂'s reaction with dangling bonds and of the H's loss, with zero-point terms, HSE06 was 0.35 eV off on average (16% of their size). That missed our marks, but beat predicting no change between like cases. The others' mean misses were: HISS 0.36 eV (17%), r²SCAN 0.39 eV (18%). At the Si and Ge of a channel, its barriers counted from H₂ in the gas were on average 0.33 eV too low (21%), and its energies to free an H atom 0.48 eV too high (18%). Some of the measured barriers count from H₂ dissolved in the oxide, which could move that first error by 0.1 eV (6%) either way. Those are all in Si, SiGe, SiC or SiO₂, and no other material's, passivant's or step's energy was checked. r²SCAN's anharmonic X–H stretches were on average 2.6% from 12 measured ones, some of them on free surfaces. That failed our check, as it did no better between like cases than predicting no change. Against 10 measured levels of dangling bonds at Si and SiC under SiO₂, HSE06 was 0.58 eV off on average (28% of the gap). That failed our check, as it did no better between like cases than predicting no change. On Si its +1/0 levels were on average 0.31 eV too low (28%), and its 0/−1 levels 0.13 eV too high (12%). On SiC those of a C adatom over a second-layer C, which may not be the measured centre, were 2.01 eV too high (62%). Against 46 measured levels of main-group defects in bulk crystals, placed in the middle of such stacks' channels, HSE06 gave a value for 43, and was 0.13 eV off on average (7% of the gap). That missed our marks, but beat predicting no change between like cases. Against 24 measured levels of transition metals placed likewise, HSE06 was 0.18 eV off on average (13% of the gap). That passed our check. Against 9 measured levels in insulators, which are less surely assigned, HSE06 gave a value for 7, and was 0.54 eV off on average (8% of the insulator's calculated gap), mostly too low. That missed our marks, but beat predicting no change between like cases. Against 36 measured valence offsets at insulators, HSE06 was 0.73 eV off on average (36% of their size), mostly too low. That missed our marks, but beat predicting no change between like cases. HSE06's isotropic hyperfine couplings were a median of 22% from 9 measured ones. That missed our marks, but beat predicting no change between like cases. For HfO₂ on Si(001), the HSE06 barrier for holes from Si into amorphous HfO₂, as a mean over its interfaces, is 0.20 eV (8%) under the median of 6 laboratories' measurements, which span 0.6 eV. For HfO₂ on Si(001), the HSE06 barrier for electrons from the valence edge of Si into amorphous HfO₂, as a mean over its interfaces, is 0.07 eV (2%) under one laboratory's measurement. "], "members": [{"member": "F", "note": "In HSE06 these two charges are never the lowest together. In HSE06's charge +3 the passivated vacancy has moved or spread, by the test that the bare one has. Such a charge's energies and levels include that rearrangement. With the passivant: In HSE06 these atoms have left their sites in the clean stack, by up to 2.3 Å: in charge +3, F238 and O155; in charge 0 and −1, F238. The energies and levels of such a charge include that rearrangement.", "HSE06": 0.5, "r²SCAN": 0.04}, {"member": "H", "note": "In HSE06 these two charges are never the lowest together. In HSE06's charge +3 the passivated vacancy has moved or spread, by the test that the bare one has. Such a charge's energies and levels include that rearrangement. With the passivant: In HSE06 these atoms have left their sites in the clean stack, by up to 3.6 Å: in charge +3, O155. The energies and levels of such a charge include that rearrangement. With the passivant: In charge +2 the atoms ended in different forms in HSE06 and r²SCAN, so part of their difference is one of structure.", "HSE06": 0.96, "HISS": 1.09, "TASK": 0.84, "r²SCAN": 0.59}]}, {"quantity": "the level +3/+1 with the passivant, in eV over the valence edge of Si", "methods_and_checks": ["Plane-wave PAW DFT, with waves that fade out about a cutoff of 510 eV and end at 561, the one k-point (¼, ¼, ¼) and 0.01 eV of Gaussian smearing. The meta-GGA r²SCAN and the screened hybrid HSE06 each relaxed all the atoms, at a fixed lattice. The learned potential PET-MAD proposed the forms. Each defect is in its lowest held charge, and a group such as OH is whole unless a note says otherwise. A layer's band edges are calculated apart, in the same functional on a k-mesh, and lined up by the potential at its inner atoms. They are the bulk material's, and lack a thin layer's confinement, though a monolayer's are those of the lone sheet. A crystal's have r²SCAN's shift from spin–orbit coupling, which nothing else has, and a glass's lie in the tails of its bands. Against 10 measured activation energies of H₂'s reaction with dangling bonds and of the H's loss, with zero-point terms, HSE06 was 0.35 eV off on average (16% of their size). That missed our marks, but beat predicting no change between like cases. The others' mean misses were: HISS 0.36 eV (17%), r²SCAN 0.39 eV (18%). At the Si and Ge of a channel, its barriers counted from H₂ in the gas were on average 0.33 eV too low (21%), and its energies to free an H atom 0.48 eV too high (18%). Some of the measured barriers count from H₂ dissolved in the oxide, which could move that first error by 0.1 eV (6%) either way. Those are all in Si, SiGe, SiC or SiO₂, and no other material's, passivant's or step's energy was checked. r²SCAN's anharmonic X–H stretches were on average 2.6% from 12 measured ones, some of them on free surfaces. That failed our check, as it did no better between like cases than predicting no change. Against 10 measured levels of dangling bonds at Si and SiC under SiO₂, HSE06 was 0.58 eV off on average (28% of the gap). That failed our check, as it did no better between like cases than predicting no change. On Si its +1/0 levels were on average 0.31 eV too low (28%), and its 0/−1 levels 0.13 eV too high (12%). On SiC those of a C adatom over a second-layer C, which may not be the measured centre, were 2.01 eV too high (62%). Against 46 measured levels of main-group defects in bulk crystals, placed in the middle of such stacks' channels, HSE06 gave a value for 43, and was 0.13 eV off on average (7% of the gap). That missed our marks, but beat predicting no change between like cases. Against 24 measured levels of transition metals placed likewise, HSE06 was 0.18 eV off on average (13% of the gap). That passed our check. Against 9 measured levels in insulators, which are less surely assigned, HSE06 gave a value for 7, and was 0.54 eV off on average (8% of the insulator's calculated gap), mostly too low. That missed our marks, but beat predicting no change between like cases. Against 36 measured valence offsets at insulators, HSE06 was 0.73 eV off on average (36% of their size), mostly too low. That missed our marks, but beat predicting no change between like cases. HSE06's isotropic hyperfine couplings were a median of 22% from 9 measured ones. That missed our marks, but beat predicting no change between like cases. For HfO₂ on Si(001), the HSE06 barrier for holes from Si into amorphous HfO₂, as a mean over its interfaces, is 0.20 eV (8%) under the median of 6 laboratories' measurements, which span 0.6 eV. For HfO₂ on Si(001), the HSE06 barrier for electrons from the valence edge of Si into amorphous HfO₂, as a mean over its interfaces, is 0.07 eV (2%) under one laboratory's measurement. "], "members": [{"member": "F", "note": "In HSE06's charge +3 the passivated vacancy has moved or spread, by the test that the bare one has. Such a charge's energies and levels include that rearrangement. With the passivant: In HSE06 these atoms have left their sites in the clean stack, by up to 2.3 Å: in charge +3, F238 and O155; in charge 0 and −1, F238. The energies and levels of such a charge include that rearrangement.", "HSE06": -0.42, "HISS": -0.25, "TASK": -0.79, "r²SCAN": -0.72}, {"member": "H", "note": "In HSE06's charge +3 the passivated vacancy has moved or spread, by the test that the bare one has. Such a charge's energies and levels include that rearrangement. With the passivant: In HSE06 these atoms have left their sites in the clean stack, by up to 3.6 Å: in charge +3, O155. The energies and levels of such a charge include that rearrangement. With the passivant: In charge +2 the atoms ended in different forms in HSE06 and r²SCAN, so part of their difference is one of structure.", "HISS": 0.02, "TASK": -0.35, "r²SCAN": -0.36}]}, {"quantity": "the level +2/+1 with the passivant, in eV over the valence edge of Si", "methods_and_checks": ["Plane-wave PAW DFT, with waves that fade out about a cutoff of 510 eV and end at 561, the one k-point (¼, ¼, ¼) and 0.01 eV of Gaussian smearing. The meta-GGA r²SCAN and the screened hybrid HSE06 each relaxed all the atoms, at a fixed lattice. The learned potential PET-MAD proposed the forms. Each defect is in its lowest held charge, and a group such as OH is whole unless a note says otherwise. A layer's band edges are calculated apart, in the same functional on a k-mesh, and lined up by the potential at its inner atoms. They are the bulk material's, and lack a thin layer's confinement, though a monolayer's are those of the lone sheet. A crystal's have r²SCAN's shift from spin–orbit coupling, which nothing else has, and a glass's lie in the tails of its bands. Against 10 measured activation energies of H₂'s reaction with dangling bonds and of the H's loss, with zero-point terms, HSE06 was 0.35 eV off on average (16% of their size). That missed our marks, but beat predicting no change between like cases. The others' mean misses were: HISS 0.36 eV (17%), r²SCAN 0.39 eV (18%). At the Si and Ge of a channel, its barriers counted from H₂ in the gas were on average 0.33 eV too low (21%), and its energies to free an H atom 0.48 eV too high (18%). Some of the measured barriers count from H₂ dissolved in the oxide, which could move that first error by 0.1 eV (6%) either way. Those are all in Si, SiGe, SiC or SiO₂, and no other material's, passivant's or step's energy was checked. r²SCAN's anharmonic X–H stretches were on average 2.6% from 12 measured ones, some of them on free surfaces. That failed our check, as it did no better between like cases than predicting no change. Against 10 measured levels of dangling bonds at Si and SiC under SiO₂, HSE06 was 0.58 eV off on average (28% of the gap). That failed our check, as it did no better between like cases than predicting no change. On Si its +1/0 levels were on average 0.31 eV too low (28%), and its 0/−1 levels 0.13 eV too high (12%). On SiC those of a C adatom over a second-layer C, which may not be the measured centre, were 2.01 eV too high (62%). Against 46 measured levels of main-group defects in bulk crystals, placed in the middle of such stacks' channels, HSE06 gave a value for 43, and was 0.13 eV off on average (7% of the gap). That missed our marks, but beat predicting no change between like cases. Against 24 measured levels of transition metals placed likewise, HSE06 was 0.18 eV off on average (13% of the gap). That passed our check. Against 9 measured levels in insulators, which are less surely assigned, HSE06 gave a value for 7, and was 0.54 eV off on average (8% of the insulator's calculated gap), mostly too low. That missed our marks, but beat predicting no change between like cases. Against 36 measured valence offsets at insulators, HSE06 was 0.73 eV off on average (36% of their size), mostly too low. That missed our marks, but beat predicting no change between like cases. HSE06's isotropic hyperfine couplings were a median of 22% from 9 measured ones. That missed our marks, but beat predicting no change between like cases. For HfO₂ on Si(001), the HSE06 barrier for holes from Si into amorphous HfO₂, as a mean over its interfaces, is 0.20 eV (8%) under the median of 6 laboratories' measurements, which span 0.6 eV. For HfO₂ on Si(001), the HSE06 barrier for electrons from the valence edge of Si into amorphous HfO₂, as a mean over its interfaces, is 0.07 eV (2%) under one laboratory's measurement. "], "members": [{"member": "F", "note": "In HSE06 these two charges are never the lowest together. In HSE06's charge +3 the passivated vacancy has moved or spread, by the test that the bare one has. Such a charge's energies and levels include that rearrangement. With the passivant: In HSE06 these atoms have left their sites in the clean stack, by up to 2.3 Å: in charge +3, F238 and O155; in charge 0 and −1, F238. The energies and levels of such a charge include that rearrangement.", "r²SCAN": -1.48}, {"member": "H", "note": "In HSE06 these two charges are never the lowest together. In HSE06's charge +3 the passivated vacancy has moved or spread, by the test that the bare one has. Such a charge's energies and levels include that rearrangement. With the passivant: In HSE06 these atoms have left their sites in the clean stack, by up to 3.6 Å: in charge +3, O155. The energies and levels of such a charge include that rearrangement. With the passivant: In charge +2 the atoms ended in different forms in HSE06 and r²SCAN, so part of their difference is one of structure.", "HSE06": -1.18, "HISS": -1.05, "TASK": -1.54, "r²SCAN": -1.31}]}]}